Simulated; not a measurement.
{"formula": "LaSc2Pd", "space_group": "P4/mmm", "property": "Bader charges", "method": {"name": "r²SCAN, with Bader's analysis of the density", "program": "our DFT code", "known_error": "In our tests on over 100 crystals, our DFT code's and VASP's mean charges of an element differed by 0.01 e in the median, and by about 0.3 e at most, in perchlorates, where our DFT code's match a calculation with all the electrons."}, "notes": ["A Bader charge is not an oxidation state: in a salt it's usually smaller, and in an alloy it also counts how the atoms share the space.", "Our own script averages the atoms' charges, and gives any maximum of the density on a bond between two like atoms of a non-metal or metalloid to those atoms.", "Electrons between the atoms, as in an electride, count as an atom's unless the density has a maximum there."], "caution": "The crystal's structure or ground state is in some doubt; see the notes after the results.", "structure": {"cell": {"a": 3.406, "c": 8.219}, "sites": [["La", "1a", 0, 0, 0], ["Sc", "2h", 0.5, 0.5, 0.3114], ["Pd", "1b", 0, 0, 0.5]], "relaxed_in": "r²SCAN", "starting_structure": "a calculated one from the Alexandria database"}, "values": {"mean_charges_e": {"La": -0.21, "Sc": 1.14, "Pd": -2.07}, "mean_basin_volumes_Å3": {"La": 34.4, "Sc": 15.5, "Pd": 30.0}}, "ground_state": {"method": "r²SCAN", "program": "our DFT code", "energy_above_hull_meV_per_atom": 85, "magnetic_order": "antiferromagnetic"}, "notes_on_the_results": {"notes": ["The remaining notes are on the crystal's structure and ground state.", "DFT often gives a metal weak moments that the real one lacks, so this one's may not be real."]}, "run_times": {"this_property": ["Our DFT code, r²SCAN single point with Bader charges (4 atoms, 2,250 k-points, spin-polarised): 3.0 min on 4 vCPUs (AMD EPYC)."]}}